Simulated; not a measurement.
{"material": "amorphous Be₂In₂O₅ on GaN", "family": "amorphous insulators on GaN and silicon carbide", "design": {"channel": "GaN", "host": "In", "guest": "Be", "share": 0.5, "nitrogen": 0}, "what": "one periodic stack of amorphous Be₂In₂O₅ and GaN(0001), with two interfaces", "formula": "Be30Ga120In30H18N120O84", "method": "Quenched from the melt with the learned potential PET-MAD, and partly relaxed in r²SCAN with the channel's inner planes held. The barriers use this stack's line-up, HSE06 edges for the channel, and dielectric-dependent PBE0 edges for the vibrating glass. The channel is two mirrored halves, whose backs are capped with hydrogen and face each other across a gap.", "check_against_measurements": {"summary": "Barriers for holes were compared with 18 photoemission values from three groups, mostly of simple oxides on GaN. A change of insulator within one group's values was 0.63 eV off, against 1.03 eV for predicting no change, but among the metal oxides alone it was hardly better than predicting no change. Barriers for electrons failed the same check (1.6 eV off, no better than no change), and oxynitrides, the interface's own dipole and the other properties are unchecked.", "properties": {"barrier for holes": {"bar": "missed, with an error in a change of 0.63 eV, where 0.5 was allowed and predicting no change gives 1.03", "least_change_taken_as_resolved": "0.65 eV"}}, "failed": {"barrier for electrons": "an error in a change of 1.63 eV, against a bar of 0.50 and 1.60 for predicting no change"}}, "known_limit": "Against 12 measured cases on GaN and SiC, ten of this method's conduction edges were within about 0.8 eV, as often high as low. MgO's was about 3 eV too low, and that of an oxide of Al and Ti 1.5 eV too high. So a change in the barrier for electrons between insulators was no better than predicting none.", "caveats": ["By our own rule, a cell is partly crystallised if its cations' strongest Bragg peak is over half a perfect crystal's. Glassy ones have 0.15 to 0.4 of it, and some lie between.", "The hybrid's gaps of these glasses can miss those of real films by about 2 eV either way. Silica's is 9.9 eV against a measured 8.9 (Afanas'ev and Stesmans, 2000), and MgO's barriers on GaN are 2.3 eV for holes and 0.1 for electrons, against a measured 1.2 and 2.8 (Supardan and colleagues, 2019)."], "quench_ps": 13.8, "partly_crystallised": false, "strongest_bragg_peak_of_the_cations": 0.177, "barriers_ev": {"electrons": -0.624, "holes": 1.383}, "r2scan_gap_at_one_k_point_ev": 1.492, "largest_force_left_ev_angstrom": 0.092, "structure_from_learned_potential": {"lattice_angstrom": [[9.567, 5.524, 0.0], [-9.567, 5.524, 0.0], [0.0, 0.0, 47.043]], "sites_fractional": [["Ga", 0.9984, 0.4982, 0.5958], ["Ga", 0.166, 0.8353, 0.5948], ["Ga", 0.9971, 0.9967, 0.5953], ["Ga", 0.1688, 0.3349, 0.5962], ["Ga", 0.3294, 0.6679, 0.5968], ["Ga", 0.3379, 0.1705, 0.5984], ["Ga", 0.4973, 0.4968, 0.5959], ["Ga", 0.6676, 0.8318, 0.5955], ["Ga", 0.5021, 0.0011, 0.5969], ["Ga", 0.6661, 0.3319, 0.5961], ["Ga", 0.8287, 0.6623, 0.5965], ["Ga", 0.8349, 0.1648, 0.5973], ["N", 0.1635, 0.6667, 0.5824], ["N", 0.3357, 0.0035, 0.5833], ["N", 0.1686, 0.1657, 0.584], ["N", 0.334, 0.5033, 0.5828], ["N", 0.5001, 0.8333, 0.5832], ["N", 0.4992, 0.3322, 0.5822], ["N", 0.6629, 0.6637, 0.5825], ["N", 0.8323, 0.9984, 0.5822], ["N", 0.669, 0.166, 0.5832], ["N", 0.8326, 0.4977, 0.5824], ["N", 0.9959, 0.8289, 0.5821], ["N", 0.0011, 0.3324, 0.5828], ["Ga", 0.1662, 0.6664, 0.5411], ["Ga", 0.3343, 0.0013, 0.5416], ["Ga", 0.1677, 0.1667, 0.5418], ["Ga", 0.3337, 0.5009, 0.5414], ["Ga", 0.5, 0.8333, 0.5416], ["Ga", 0.4997, 0.3328, 0.5412], ["Ga", 0.6663, 0.6661, 0.5412], ["Ga", 0.833, 0.0001, 0.5411], ["Ga", 0.6673, 0.1668, 0.5417], ["Ga", 0.8334, 0.4999, 0.5413], ["Ga", 0.999, 0.8323, 0.541], ["Ga", 0.0001, 0.3329, 0.5415], ["N", 0.0, 0.5, 0.5276], ["N", 0.1667, 0.8333, 0.5276], ["N", 0.0, 0.0, 0.5276], ["N", 0.1667, 0.3333, 0.5276], ["N", 0.3333, 0.6667, 0.5276], ["N", 0.3333, 0.1667, 0.5276], ["N", 0.5, 0.5, 0.5276], ["N", 0.6667, 0.8333, 0.5276], ["N", 0.5, 0.0, 0.5276], ["N", 0.6667, 0.3333, 0.5276], ["N", 0.8333, 0.6667, 0.5276], ["N", 0.8333, 0.1667, 0.5276], ["Ga", 0.0, 0.5, 0.486], ["Ga", 0.1667, 0.8333, 0.486], ["Ga", 0.0, 0.0, 0.486], ["Ga", 0.1667, 0.3333, 0.486], ["Ga", 0.3333, 0.6667, 0.486], ["Ga", 0.3333, 0.1667, 0.486], ["Ga", 0.5, 0.5, 0.486], ["Ga", 0.6667, 0.8333, 0.486], ["Ga", 0.5, 0.0, 0.486], ["Ga", 0.6667, 0.3333, 0.486], ["Ga", 0.8333, 0.6667, 0.486], ["Ga", 0.8333, 0.1667, 0.486], ["N", 0.1667, 0.6667, 0.4724], ["N", 0.3333, 1.0, 0.4724], ["N", 0.1667, 0.1667, 0.4724], ["N", 0.3333, 0.5, 0.4724], ["N", 0.5, 0.8333, 0.4724], ["N", 0.5, 0.3333, 0.4724], ["N", 0.6667, 0.6667, 0.4724], ["N", 0.8333, 1.0, 0.4724], ["N", 0.6667, 0.1667, 0.4724], ["N", 0.8333, 0.5, 0.4724], ["N", 0.0, 0.8333, 0.4724], ["N", 1.0, 0.3333, 0.4724], ["Ga", 0.1667, 0.6667, 0.4308], ["Ga", 0.3333, 1.0, 0.4308], ["Ga", 0.1667, 0.1667, 0.4308], ["Ga", 0.3333, 0.5, 0.4308], ["Ga", 0.5, 0.8333, 0.4308], ["Ga", 0.5, 0.3333, 0.4308], ["Ga", 0.6667, 0.6667, 0.4308], ["Ga", 0.8333, 1.0, 0.4308], ["Ga", 0.6667, 0.1667, 0.4308], ["Ga", 0.8333, 0.5, 0.4308], ["Ga", 0.0, 0.8333, 0.4308], ["Ga", 1.0, 0.3333, 0.4308], ["N", 0.0, 0.5, 0.4172], ["N", 0.1667, 0.8333, 0.4172], ["N", 0.0, 0.0, 0.4172], ["N", 0.1667, 0.3333, 0.4172], ["N", 0.3333, 0.6667, 0.4172], ["N", 0.3333, 0.1667, 0.4172], ["N", 0.5, 0.5, 0.4172], ["N", 0.6667, 0.8333, 0.4172], ["N", 0.5, 0.0, 0.4172], ["N", 0.6667, 0.3333, 0.4172], ["N", 0.8333, 0.6667, 0.4172], ["N", 0.8333, 0.1667, 0.4172], ["Ga", 0.0, 0.5, 0.3756], ["Ga", 0.1667, 0.8333, 0.3756], ["Ga", 0.0, 0.0, 0.3756], ["Ga", 0.1667, 0.3333, 0.3756], ["Ga", 0.3333, 0.6667, 0.3756], ["Ga", 0.3333, 0.1667, 0.3756], ["Ga", 0.5, 0.5, 0.3756], ["Ga", 0.6667, 0.8333, 0.3756], ["Ga", 0.5, 0.0, 0.3756], ["Ga", 0.6667, 0.3333, 0.3756], ["Ga", 0.8333, 0.6667, 0.3756], ["Ga", 0.8333, 0.1667, 0.3756], ["N", 0.1667, 0.6667, 0.362], ["N", 0.3333, 1.0, 0.362], ["N", 0.1667, 0.1667, 0.362], ["N", 0.3333, 0.5, 0.362], ["N", 0.5, 0.8333, 0.362], ["N", 0.5, 0.3333, 0.362], ["N", 0.6667, 0.6667, 0.362], ["N", 0.8333, 1.0, 0.362], ["N", 0.6667, 0.1667, 0.362], ["N", 0.8333, 0.5, 0.362], ["N", 0.0, 0.8333, 0.362], ["N", 1.0, 0.3333, 0.362], ["H", 0.3333, 1.0, 0.3403], ["H", 0.1667, 0.1667, 0.3403], ["H", 0.3333, 0.5, 0.3403], ["H", 0.5, 0.8333, 0.3403], ["H", 0.6667, 0.6667, 0.3403], ["H", 0.6667, 0.1667, 0.3403], ["H", 0.8333, 0.5, 0.3403], ["H", 0.0, 0.8333, 0.3403], ["H", 1.0, 0.3333, 0.3403], ["Ga", 0.0052, 0.497, 0.0005], ["Ga", 0.1749, 0.8278, 0.9966], ["Ga", 0.9958, 0.9915, 0.9987], ["Ga", 0.1684, 0.3288, 0.0001], ["Ga", 0.3375, 0.6628, 0.0029], ["Ga", 0.3309, 0.1585, 0.0016], ["Ga", 0.4989, 0.4942, 0.0012], ["Ga", 0.6703, 0.8291, 0.9998], ["Ga", 0.5053, 0.9989, 0.0022], ["Ga", 0.6644, 0.3299, 0.9988], ["Ga", 0.8343, 0.6624, 0.9985], ["Ga", 0.8388, 0.1648, 0.9984], ["N", 0.1697, 0.6631, 0.0144], ["N", 0.3346, 0.9926, 0.0142], ["N", 0.1625, 0.1597, 0.0132], ["N", 0.3335, 0.4941, 0.0147], ["N", 0.5047, 0.8301, 0.0141], ["N", 0.498, 0.3272, 0.0144], ["N", 0.6683, 0.662, 0.0138], ["N", 0.8333, 0.9972, 0.0135], ["N", 0.674, 0.1695, 0.0132], ["N", 0.8355, 0.4966, 0.012], ["N", 0.0048, 0.8273, 0.0116], ["N", 0.0029, 0.3303, 0.014], ["Ga", 0.1666, 0.6669, 0.0552], ["Ga", 0.3326, 0.998, 0.0552], ["Ga", 0.1656, 0.1655, 0.0548], ["Ga", 0.3331, 0.4987, 0.0557], ["Ga", 0.5011, 0.8331, 0.0555], ["Ga", 0.5001, 0.3325, 0.0554], ["Ga", 0.6672, 0.6665, 0.055], ["Ga", 0.8335, 0.0001, 0.0547], ["Ga", 0.6688, 0.1681, 0.0548], ["Ga", 0.8337, 0.4998, 0.0543], ["Ga", 0.0013, 0.8325, 0.0539], ["Ga", 0.0003, 0.3327, 0.055], ["N", 0.0, 0.5, 0.0688], ["N", 0.1667, 0.8333, 0.0688], ["N", 0.0, 0.0, 0.0688], ["N", 0.1667, 0.3333, 0.0688], ["N", 0.3333, 0.6667, 0.0688], ["N", 0.3333, 0.1667, 0.0688], ["N", 0.5, 0.5, 0.0688], ["N", 0.6667, 0.8333, 0.0688], ["N", 0.5, 0.0, 0.0688], ["N", 0.6667, 0.3333, 0.0688], ["N", 0.8333, 0.6667, 0.0688], ["N", 0.8333, 0.1667, 0.0688], ["Ga", 0.0, 0.5, 0.1104], ["Ga", 0.1667, 0.8333, 0.1104], ["Ga", 0.0, 0.0, 0.1104], ["Ga", 0.1667, 0.3333, 0.1104], ["Ga", 0.3333, 0.6667, 0.1104], ["Ga", 0.3333, 0.1667, 0.1104], ["Ga", 0.5, 0.5, 0.1104], ["Ga", 0.6667, 0.8333, 0.1104], ["Ga", 0.5, 0.0, 0.1104], ["Ga", 0.6667, 0.3333, 0.1104], ["Ga", 0.8333, 0.6667, 0.1104], ["Ga", 0.8333, 0.1667, 0.1104], ["N", 0.1667, 0.6667, 0.124], ["N", 0.3333, 1.0, 0.124], ["N", 0.1667, 0.1667, 0.124], ["N", 0.3333, 0.5, 0.124], ["N", 0.5, 0.8333, 0.124], ["N", 0.5, 0.3333, 0.124], ["N", 0.6667, 0.6667, 0.124], ["N", 0.8333, 1.0, 0.124], ["N", 0.6667, 0.1667, 0.124], ["N", 0.8333, 0.5, 0.124], ["N", 0.0, 0.8333, 0.124], ["N", 1.0, 0.3333, 0.124], ["Ga", 0.1667, 0.6667, 0.1656], ["Ga", 0.3333, 1.0, 0.1656], ["Ga", 0.1667, 0.1667, 0.1656], ["Ga", 0.3333, 0.5, 0.1656], ["Ga", 0.5, 0.8333, 0.1656], ["Ga", 0.5, 0.3333, 0.1656], ["Ga", 0.6667, 0.6667, 0.1656], ["Ga", 0.8333, 1.0, 0.1656], ["Ga", 0.6667, 0.1667, 0.1656], ["Ga", 0.8333, 0.5, 0.1656], ["Ga", 0.0, 0.8333, 0.1656], ["Ga", 1.0, 0.3333, 0.1656], ["N", 0.0, 0.5, 0.1792], ["N", 0.1667, 0.8333, 0.1792], ["N", 0.0, 0.0, 0.1792], ["N", 0.1667, 0.3333, 0.1792], ["N", 0.3333, 0.6667, 0.1792], ["N", 0.3333, 0.1667, 0.1792], ["N", 0.5, 0.5, 0.1792], ["N", 0.6667, 0.8333, 0.1792], ["N", 0.5, 0.0, 0.1792], ["N", 0.6667, 0.3333, 0.1792], ["N", 0.8333, 0.6667, 0.1792], ["N", 0.8333, 0.1667, 0.1792], ["Ga", 0.0, 0.5, 0.2208], ["Ga", 0.1667, 0.8333, 0.2208], ["Ga", 0.0, 0.0, 0.2208], ["Ga", 0.1667, 0.3333, 0.2208], ["Ga", 0.3333, 0.6667, 0.2208], ["Ga", 0.3333, 0.1667, 0.2208], ["Ga", 0.5, 0.5, 0.2208], ["Ga", 0.6667, 0.8333, 0.2208], ["Ga", 0.5, 0.0, 0.2208], ["Ga", 0.6667, 0.3333, 0.2208], ["Ga", 0.8333, 0.6667, 0.2208], ["Ga", 0.8333, 0.1667, 0.2208], ["N", 0.1667, 0.6667, 0.2344], ["N", 0.3333, 1.0, 0.2344], ["N", 0.1667, 0.1667, 0.2344], ["N", 0.3333, 0.5, 0.2344], ["N", 0.5, 0.8333, 0.2344], ["N", 0.5, 0.3333, 0.2344], ["N", 0.6667, 0.6667, 0.2344], ["N", 0.8333, 1.0, 0.2344], ["N", 0.6667, 0.1667, 0.2344], ["N", 0.8333, 0.5, 0.2344], ["N", 0.0, 0.8333, 0.2344], ["N", 1.0, 0.3333, 0.2344], ["H", 0.3333, 1.0, 0.2561], ["H", 0.1667, 0.1667, 0.2561], ["H", 0.3333, 0.5, 0.2561], ["H", 0.5, 0.8333, 0.2561], ["H", 0.6667, 0.6667, 0.2561], ["H", 0.6667, 0.1667, 0.2561], ["H", 0.8333, 0.5, 0.2561], ["H", 0.0, 0.8333, 0.2561], ["H", 1.0, 0.3333, 0.2561], ["Be", 0.8184, 0.8264, 0.9486], ["O", 0.3499, 0.513, 0.9185], ["O", 0.18, 0.7905, 0.8663], ["O", 0.3464, 0.6479, 0.9626], ["O", 0.1658, 0.8608, 0.6339], ["In", 0.9405, 0.0451, 0.8558], ["O", 0.518, 0.0021, 0.839], ["O", 0.8682, 0.349, 0.6886], ["O", 0.1702, 0.905, 0.8196], ["O", 0.992, 0.3283, 0.7326], ["In", 0.7508, 0.3886, 0.9016], ["Be", 0.2713, 0.2656, 0.8294], ["Be", 0.1942, 0.1889, 0.7647], ["O", 0.667, 0.1821, 0.9133], ["O", 0.2957, 0.8513, 0.686], ["O", 0.1905, 0.3551, 0.635], ["O", 0.2548, 0.4713, 0.7452], ["O", 0.985, 0.0661, 0.9027], ["Be", 0.8511, 0.2217, 0.7836], ["O", 0.8115, 0.1369, 0.8715], ["Be", 0.3451, 0.4938, 0.9516], ["O", 0.6624, 0.9663, 0.6889], ["O", 0.4158, 0.9412, 0.9128], ["O", 0.9663, 0.5099, 0.8425], ["In", 0.4997, 0.8302, 0.6573], ["O", 0.478, 0.4625, 0.6355], ["O", 0.9515, 0.0137, 0.7855], ["Be", 0.8247, 0.6378, 0.9265], ["O", 0.9857, 0.9686, 0.6338], ["O", 0.6114, 0.4362, 0.6794], ["Be", 0.1242, 0.3192, 0.7455], ["In", 0.4458, 0.4124, 0.9031], ["O", 0.7151, 0.5055, 0.8035], ["In", 0.0173, 0.3288, 0.659], ["In", 0.9498, 0.5563, 0.8005], ["O", 0.7373, 0.8706, 0.8458], ["In", 0.1777, 0.1623, 0.695], ["O", 0.111, 0.1698, 0.8309], ["O", 0.5244, 0.1025, 0.7805], ["In", 0.1991, 0.8121, 0.911], ["O", 0.4141, 0.687, 0.8369], ["Be", 0.0178, 0.5083, 0.926], ["O", 0.3628, 0.2094, 0.9115], ["O", 0.9924, 0.5482, 0.7332], ["O", 0.0518, 0.4982, 0.9618], ["In", 0.0687, 0.9164, 0.7828], ["Be", 0.0363, 0.3466, 0.9508], ["In", 0.5098, 0.8388, 0.9411], ["Be", 0.0138, 0.6907, 0.7407], ["O", 0.7463, 0.8468, 0.7464], ["O", 0.4851, 0.4866, 0.9617], ["O", 0.9942, 0.4917, 0.6356], ["Be", 0.0297, 0.1714, 0.8029], ["O", 0.482, 0.7639, 0.7286], ["Be", 0.6056, 0.0299, 0.7649], ["O", 0.3883, 0.2232, 0.8333], ["O", 0.549, 0.3551, 0.7384], ["Be", 0.2374, 0.526, 0.9013], ["O", 0.8584, 0.1579, 0.6356], ["In", 0.572, 0.4155, 0.8357], ["Be", 0.9814, 0.9036, 0.8981], ["O", 0.8252, 0.8072, 0.69], ["Be", 0.0089, 0.4563, 0.7086], ["O", 0.9647, 0.9619, 0.9601], ["In", 0.6789, 0.7499, 0.8823], ["In", 0.8521, 0.1423, 0.9173], ["O", 0.6698, 0.8256, 0.6355], ["Be", 0.1088, 0.8638, 0.8509], ["In", 0.8479, 0.2967, 0.8436], ["O", 0.5318, 0.5447, 0.8666], ["O", 0.1689, 0.5943, 0.8009], ["O", 0.1849, 0.3469, 0.9598], ["O", 0.3554, 0.4287, 0.8249], ["Be", 0.3289, 0.4042, 0.6519], ["O", 0.5331, 0.0103, 0.9639], ["In", 0.3592, 0.026, 0.6599], ["Be", 0.9731, 0.7958, 0.6936], ["In", 0.6325, 0.5335, 0.7663], ["O", 0.2639, 0.0991, 0.7727], ["O", 0.8735, 0.3688, 0.7784], ["In", 0.8387, 0.9828, 0.661], ["In", 0.4439, 0.1404, 0.7432], ["O", 0.917, 0.5673, 0.9175], ["Be", 0.0694, 0.9104, 0.6474], ["O", 0.1444, 0.2826, 0.7814], ["O", 0.371, 0.1953, 0.639], ["In", 0.1977, 0.6367, 0.8447], ["O", 0.3248, 0.0822, 0.7059], ["Be", 0.6266, 0.4857, 0.9517], ["O", 0.9933, 0.8869, 0.8644], ["Be", 0.8275, 0.98, 0.7645], ["In", 0.578, 0.8618, 0.8207], ["In", 0.385, 0.0527, 0.8138], ["O", 0.9978, 0.3604, 0.9171], ["O", 0.6813, 0.8308, 0.9601], ["O", 0.9735, 0.1511, 0.6869], ["O", 0.2432, 0.5045, 0.8694], ["In", 0.3414, 0.5637, 0.7081], ["O", 0.1078, 0.9251, 0.9154], ["In", 0.1491, 0.6771, 0.6608], ["Be", 0.3795, 0.5402, 0.8496], ["O", 0.7887, 0.6514, 0.9595], ["Be", 0.9548, 0.4206, 0.7511], ["O", 0.57, 0.8856, 0.7788], ["O", 0.1975, 0.7818, 0.9597], ["O", 0.6928, 0.6049, 0.7249], ["O", 0.8963, 0.2013, 0.9607], ["Be", 0.5685, 0.771, 0.757], ["O", 0.5169, 0.6272, 0.7759], ["O", 0.5039, 0.9992, 0.6365], ["O", 0.071, 0.8262, 0.7235], ["O", 0.6322, 0.3445, 0.9604], ["O", 0.106, 0.9497, 0.679], ["O", 0.891, 0.1888, 0.8128], ["O", 0.9684, 0.6646, 0.6787], ["Be", 0.1991, 0.642, 0.9531], ["O", 0.3153, 0.6925, 0.635], ["O", 0.9712, 0.7079, 0.7722], ["O", 0.6547, 0.502, 0.9171], ["In", 0.815, 0.474, 0.6608], ["O", 0.6302, 0.8889, 0.9033], ["O", 0.1836, 0.6175, 0.9179], ["O", 0.3089, 0.3685, 0.6838], ["O", 0.6483, 0.3316, 0.6347], ["Be", 0.6109, 0.4538, 0.7122], ["Be", 0.2037, 0.9139, 0.7036], ["O", 0.7987, 0.6339, 0.6346], ["O", 0.6819, 0.3317, 0.8598], ["O", 0.578, 0.0479, 0.7309], ["Be", 0.7546, 0.7646, 0.7208], ["In", 0.5731, 0.0237, 0.8808], ["O", 0.7897, 0.103, 0.7611], ["In", 0.3006, 0.5161, 0.7883], ["In", 0.4784, 0.1392, 0.9394], ["O", 0.4851, 0.6539, 0.676], ["Be", 0.5242, 0.3473, 0.6479], ["In", 0.6551, 0.6425, 0.6617], ["O", 0.8305, 0.7805, 0.9134], ["O", 0.1425, 0.515, 0.688], ["In", 0.8053, 0.1579, 0.7139], ["Be", 0.5559, 0.91, 0.7157], ["O", 0.1417, 0.1909, 0.7355], ["In", 0.1541, 0.1076, 0.9357], ["O", 0.3043, 0.1137, 0.9639]]}, "structure_after_r2scan": {"lattice_angstrom": [[9.567, 5.524, 0.0], [-9.567, 5.524, 0.0], [0.0, 0.0, 47.043]], "sites_fractional": [["Ga", 0.9983, 0.5015, 0.596], ["Ga", 0.1657, 0.8387, 0.595], ["Ga", 0.997, 0.9996, 0.5953], ["Ga", 0.1682, 0.3376, 0.5964], ["Ga", 0.3291, 0.671, 0.5971], ["Ga", 0.3377, 0.1735, 0.5982], ["Ga", 0.4966, 0.4996, 0.5959], ["Ga", 0.6676, 0.835, 0.5956], ["Ga", 0.5017, 0.0039, 0.597], ["Ga", 0.6658, 0.3347, 0.5963], ["Ga", 0.8284, 0.665, 0.5965], ["Ga", 0.8352, 0.1681, 0.5973], ["N", 0.1636, 0.67, 0.5827], ["N", 0.3357, 0.0062, 0.5834], ["N", 0.1685, 0.1687, 0.584], ["N", 0.3333, 0.506, 0.5829], ["N", 0.4997, 0.8359, 0.5834], ["N", 0.4992, 0.3353, 0.5822], ["N", 0.6627, 0.6665, 0.5827], ["N", 0.8322, 0.0014, 0.5823], ["N", 0.6687, 0.1687, 0.5834], ["N", 0.8324, 0.5005, 0.5826], ["N", 0.9958, 0.8318, 0.5822], ["N", 0.0011, 0.3358, 0.583], ["Ga", 0.1662, 0.6668, 0.5413], ["Ga", 0.3343, 0.0017, 0.5416], ["Ga", 0.1677, 0.1672, 0.5418], ["Ga", 0.3336, 0.5012, 0.5415], ["Ga", 0.4998, 0.8336, 0.5417], ["Ga", 0.4998, 0.3333, 0.5412], ["Ga", 0.6662, 0.6665, 0.5413], ["Ga", 0.8331, 0.0004, 0.5411], ["Ga", 0.6672, 0.167, 0.5417], ["Ga", 0.8332, 0.5001, 0.5413], ["Ga", 0.999, 0.8326, 0.5411], ["Ga", 0.0, 0.3335, 0.5415], ["N", 0.0, 0.5, 0.5276], ["N", 0.1667, 0.8333, 0.5276], ["N", 0.0, 0.0, 0.5276], ["N", 0.1667, 0.3333, 0.5276], ["N", 0.3333, 0.6667, 0.5276], ["N", 0.3333, 0.1667, 0.5276], ["N", 0.5, 0.5, 0.5276], ["N", 0.6667, 0.8333, 0.5276], ["N", 0.5, 0.0, 0.5276], ["N", 0.6667, 0.3333, 0.5276], ["N", 0.8333, 0.6667, 0.5276], ["N", 0.8333, 0.1667, 0.5276], ["Ga", 0.0, 0.5, 0.486], ["Ga", 0.1667, 0.8333, 0.486], ["Ga", 0.0, 0.0, 0.486], ["Ga", 0.1667, 0.3333, 0.486], ["Ga", 0.3333, 0.6667, 0.486], ["Ga", 0.3333, 0.1667, 0.486], ["Ga", 0.5, 0.5, 0.486], ["Ga", 0.6667, 0.8333, 0.486], ["Ga", 0.5, 0.0, 0.486], ["Ga", 0.6667, 0.3333, 0.486], ["Ga", 0.8333, 0.6667, 0.486], ["Ga", 0.8333, 0.1667, 0.486], ["N", 0.1667, 0.6667, 0.4724], ["N", 0.3333, 1.0, 0.4724], ["N", 0.1667, 0.1667, 0.4724], ["N", 0.3333, 0.5, 0.4724], ["N", 0.5, 0.8333, 0.4724], ["N", 0.5, 0.3333, 0.4724], ["N", 0.6667, 0.6667, 0.4724], ["N", 0.8333, 1.0, 0.4724], ["N", 0.6667, 0.1667, 0.4724], ["N", 0.8333, 0.5, 0.4724], ["N", 0.0, 0.8333, 0.4724], ["N", 1.0, 0.3333, 0.4724], ["Ga", 0.1667, 0.6667, 0.4308], ["Ga", 0.3333, 1.0, 0.4308], ["Ga", 0.1667, 0.1667, 0.4308], ["Ga", 0.3333, 0.5, 0.4308], ["Ga", 0.5, 0.8333, 0.4308], ["Ga", 0.5, 0.3333, 0.4308], ["Ga", 0.6667, 0.6667, 0.4308], ["Ga", 0.8333, 1.0, 0.4308], ["Ga", 0.6667, 0.1667, 0.4308], ["Ga", 0.8333, 0.5, 0.4308], ["Ga", 0.0, 0.8333, 0.4308], ["Ga", 1.0, 0.3333, 0.4308], ["N", 0.0, 0.5, 0.4172], ["N", 0.1667, 0.8333, 0.4172], ["N", 0.0, 0.0, 0.4172], ["N", 0.1667, 0.3333, 0.4172], ["N", 0.3333, 0.6667, 0.4172], ["N", 0.3333, 0.1667, 0.4172], ["N", 0.5, 0.5, 0.4172], ["N", 0.6667, 0.8333, 0.4172], ["N", 0.5, 0.0, 0.4172], ["N", 0.6667, 0.3333, 0.4172], ["N", 0.8333, 0.6667, 0.4172], ["N", 0.8333, 0.1667, 0.4172], ["Ga", 0.0, 0.5, 0.3756], ["Ga", 0.1667, 0.8333, 0.3756], ["Ga", 0.0, 0.0, 0.3756], ["Ga", 0.1667, 0.3333, 0.3756], ["Ga", 0.3333, 0.6667, 0.3756], ["Ga", 0.3333, 0.1667, 0.3756], ["Ga", 0.5, 0.5, 0.3756], ["Ga", 0.6667, 0.8333, 0.3756], ["Ga", 0.5, 0.0, 0.3756], ["Ga", 0.6667, 0.3333, 0.3756], ["Ga", 0.8333, 0.6667, 0.3756], ["Ga", 0.8333, 0.1667, 0.3756], ["N", 0.1667, 0.6667, 0.362], ["N", 0.3333, 1.0, 0.362], ["N", 0.1667, 0.1667, 0.362], ["N", 0.3333, 0.5, 0.362], ["N", 0.5, 0.8333, 0.362], ["N", 0.5, 0.3333, 0.362], ["N", 0.6667, 0.6667, 0.362], ["N", 0.8333, 1.0, 0.362], ["N", 0.6667, 0.1667, 0.362], ["N", 0.8333, 0.5, 0.362], ["N", 0.0, 0.8333, 0.362], ["N", 1.0, 0.3333, 0.362], ["H", 0.3333, 1.0, 0.3403], ["H", 0.1667, 0.1667, 0.3403], ["H", 0.3333, 0.5, 0.3403], ["H", 0.5, 0.8333, 0.3403], ["H", 0.6667, 0.6667, 0.3403], ["H", 0.6667, 0.1667, 0.3403], ["H", 0.8333, 0.5, 0.3403], ["H", 0.0, 0.8333, 0.3403], ["H", 1.0, 0.3333, 0.3403], ["Ga", 0.004, 0.4994, 0.0006], ["Ga", 0.1731, 0.8301, 0.9968], ["Ga", 0.9945, 0.9932, 0.9989], ["Ga", 0.1671, 0.3306, 0.0002], ["Ga", 0.3361, 0.6649, 0.003], ["Ga", 0.3294, 0.1603, 0.0016], ["Ga", 0.4975, 0.4963, 0.0012], ["Ga", 0.669, 0.8317, 0.9996], ["Ga", 0.5041, 0.0014, 0.0021], ["Ga", 0.6629, 0.3322, 0.9985], ["Ga", 0.8318, 0.6638, 0.9986], ["Ga", 0.838, 0.1675, 0.9983], ["N", 0.1688, 0.6653, 0.0144], ["N", 0.3335, 0.9947, 0.0142], ["N", 0.1613, 0.1615, 0.0131], ["N", 0.3324, 0.4962, 0.0146], ["N", 0.5036, 0.8325, 0.0139], ["N", 0.4968, 0.3292, 0.0142], ["N", 0.6667, 0.6643, 0.0138], ["N", 0.8324, 0.9997, 0.0134], ["N", 0.6731, 0.1718, 0.013], ["N", 0.834, 0.4981, 0.0119], ["N", 0.0029, 0.8286, 0.0116], ["N", 0.0022, 0.3327, 0.0139], ["Ga", 0.1665, 0.6672, 0.0553], ["Ga", 0.3325, 0.9983, 0.0552], ["Ga", 0.1653, 0.1658, 0.0549], ["Ga", 0.333, 0.4989, 0.0558], ["Ga", 0.5012, 0.8336, 0.0555], ["Ga", 0.4999, 0.3327, 0.0553], ["Ga", 0.667, 0.6668, 0.055], ["Ga", 0.8334, 0.0005, 0.0548], ["Ga", 0.6687, 0.1685, 0.0547], ["Ga", 0.8332, 0.4999, 0.0544], ["Ga", 0.0009, 0.8325, 0.054], ["Ga", 0.0001, 0.333, 0.0551], ["N", 0.0, 0.5, 0.0688], ["N", 0.1667, 0.8333, 0.0688], ["N", 0.0, 0.0, 0.0688], ["N", 0.1667, 0.3333, 0.0688], ["N", 0.3333, 0.6667, 0.0688], ["N", 0.3333, 0.1667, 0.0688], ["N", 0.5, 0.5, 0.0688], ["N", 0.6667, 0.8333, 0.0688], ["N", 0.5, 0.0, 0.0688], ["N", 0.6667, 0.3333, 0.0688], ["N", 0.8333, 0.6667, 0.0688], ["N", 0.8333, 0.1667, 0.0688], ["Ga", 0.0, 0.5, 0.1104], ["Ga", 0.1667, 0.8333, 0.1104], ["Ga", 0.0, 0.0, 0.1104], ["Ga", 0.1667, 0.3333, 0.1104], ["Ga", 0.3333, 0.6667, 0.1104], ["Ga", 0.3333, 0.1667, 0.1104], ["Ga", 0.5, 0.5, 0.1104], ["Ga", 0.6667, 0.8333, 0.1104], ["Ga", 0.5, 0.0, 0.1104], ["Ga", 0.6667, 0.3333, 0.1104], ["Ga", 0.8333, 0.6667, 0.1104], ["Ga", 0.8333, 0.1667, 0.1104], ["N", 0.1667, 0.6667, 0.124], ["N", 0.3333, 1.0, 0.124], ["N", 0.1667, 0.1667, 0.124], ["N", 0.3333, 0.5, 0.124], ["N", 0.5, 0.8333, 0.124], ["N", 0.5, 0.3333, 0.124], ["N", 0.6667, 0.6667, 0.124], ["N", 0.8333, 1.0, 0.124], ["N", 0.6667, 0.1667, 0.124], ["N", 0.8333, 0.5, 0.124], ["N", 0.0, 0.8333, 0.124], ["N", 1.0, 0.3333, 0.124], ["Ga", 0.1667, 0.6667, 0.1656], ["Ga", 0.3333, 1.0, 0.1656], ["Ga", 0.1667, 0.1667, 0.1656], ["Ga", 0.3333, 0.5, 0.1656], ["Ga", 0.5, 0.8333, 0.1656], ["Ga", 0.5, 0.3333, 0.1656], ["Ga", 0.6667, 0.6667, 0.1656], ["Ga", 0.8333, 1.0, 0.1656], ["Ga", 0.6667, 0.1667, 0.1656], ["Ga", 0.8333, 0.5, 0.1656], ["Ga", 0.0, 0.8333, 0.1656], ["Ga", 1.0, 0.3333, 0.1656], ["N", 0.0, 0.5, 0.1792], ["N", 0.1667, 0.8333, 0.1792], ["N", 0.0, 0.0, 0.1792], ["N", 0.1667, 0.3333, 0.1792], ["N", 0.3333, 0.6667, 0.1792], ["N", 0.3333, 0.1667, 0.1792], ["N", 0.5, 0.5, 0.1792], ["N", 0.6667, 0.8333, 0.1792], ["N", 0.5, 0.0, 0.1792], ["N", 0.6667, 0.3333, 0.1792], ["N", 0.8333, 0.6667, 0.1792], ["N", 0.8333, 0.1667, 0.1792], ["Ga", 0.0, 0.5, 0.2208], ["Ga", 0.1667, 0.8333, 0.2208], ["Ga", 0.0, 0.0, 0.2208], ["Ga", 0.1667, 0.3333, 0.2208], ["Ga", 0.3333, 0.6667, 0.2208], ["Ga", 0.3333, 0.1667, 0.2208], ["Ga", 0.5, 0.5, 0.2208], ["Ga", 0.6667, 0.8333, 0.2208], ["Ga", 0.5, 0.0, 0.2208], ["Ga", 0.6667, 0.3333, 0.2208], ["Ga", 0.8333, 0.6667, 0.2208], ["Ga", 0.8333, 0.1667, 0.2208], ["N", 0.1667, 0.6667, 0.2344], ["N", 0.3333, 1.0, 0.2344], ["N", 0.1667, 0.1667, 0.2344], ["N", 0.3333, 0.5, 0.2344], ["N", 0.5, 0.8333, 0.2344], ["N", 0.5, 0.3333, 0.2344], ["N", 0.6667, 0.6667, 0.2344], ["N", 0.8333, 1.0, 0.2344], ["N", 0.6667, 0.1667, 0.2344], ["N", 0.8333, 0.5, 0.2344], ["N", 0.0, 0.8333, 0.2344], ["N", 1.0, 0.3333, 0.2344], ["H", 0.3333, 1.0, 0.2561], ["H", 0.1667, 0.1667, 0.2561], ["H", 0.3333, 0.5, 0.2561], ["H", 0.5, 0.8333, 0.2561], ["H", 0.6667, 0.6667, 0.2561], ["H", 0.6667, 0.1667, 0.2561], ["H", 0.8333, 0.5, 0.2561], ["H", 0.0, 0.8333, 0.2561], ["H", 1.0, 0.3333, 0.2561], ["Be", 0.8163, 0.8354, 0.9483], ["O", 0.3442, 0.518, 0.9186], ["O", 0.1716, 0.7958, 0.8663], ["O", 0.3429, 0.6515, 0.9626], ["O", 0.1659, 0.8684, 0.6342], ["In", 0.9314, 0.0482, 0.8557], ["O", 0.505, 0.997, 0.8391], ["O", 0.8693, 0.3595, 0.6892], ["O", 0.1563, 0.9062, 0.8193], ["O", 0.9924, 0.3414, 0.7336], ["In", 0.7445, 0.3952, 0.9009], ["Be", 0.2628, 0.2646, 0.83], ["Be", 0.1924, 0.2005, 0.7654], ["O", 0.6637, 0.189, 0.9128], ["O", 0.2935, 0.861, 0.6866], ["O", 0.1892, 0.3603, 0.6353], ["O", 0.2557, 0.4871, 0.7465], ["O", 0.976, 0.0692, 0.9026], ["Be", 0.8467, 0.2336, 0.7832], ["O", 0.8056, 0.143, 0.871], ["Be", 0.3413, 0.4983, 0.9517], ["O", 0.6613, 0.9765, 0.6894], ["O", 0.4108, 0.9502, 0.9125], ["O", 0.9563, 0.5155, 0.843], ["In", 0.5004, 0.8378, 0.6577], ["O", 0.4773, 0.4694, 0.6357], ["O", 0.9435, 0.0226, 0.786], ["Be", 0.8198, 0.6418, 0.9271], ["O", 0.9849, 0.975, 0.634], ["O", 0.6121, 0.4451, 0.6796], ["Be", 0.1257, 0.3343, 0.7467], ["In", 0.4409, 0.4197, 0.9028], ["O", 0.7071, 0.5137, 0.8044], ["In", 0.0179, 0.3376, 0.6595], ["In", 0.9368, 0.5636, 0.8008], ["O", 0.728, 0.8739, 0.8459], ["In", 0.1772, 0.1723, 0.6956], ["O", 0.1019, 0.1752, 0.8314], ["O", 0.5165, 0.1083, 0.7811], ["In", 0.1946, 0.8199, 0.911], ["O", 0.398, 0.6787, 0.8304], ["Be", 0.0153, 0.5149, 0.926], ["O", 0.3578, 0.217, 0.9114], ["O", 0.9897, 0.5595, 0.7335], ["O", 0.0505, 0.5036, 0.9618], ["In", 0.0593, 0.9241, 0.7822], ["Be", 0.0348, 0.3526, 0.9509], ["In", 0.505, 0.8426, 0.9411], ["Be", 0.0064, 0.7, 0.7411], ["O", 0.7441, 0.8586, 0.746], ["O", 0.4813, 0.4905, 0.9616], ["O", 0.9946, 0.4996, 0.6359], ["Be", 0.0236, 0.1805, 0.8031], ["O", 0.479, 0.7753, 0.7288], ["Be", 0.6011, 0.0408, 0.765], ["O", 0.3772, 0.2195, 0.8343], ["O", 0.5475, 0.3671, 0.7389], ["Be", 0.2365, 0.5369, 0.9012], ["O", 0.8602, 0.1659, 0.6357], ["In", 0.5572, 0.4165, 0.8352], ["Be", 0.9756, 0.9102, 0.8984], ["O", 0.8258, 0.818, 0.6901], ["Be", 0.0095, 0.467, 0.7093], ["O", 0.963, 0.9662, 0.9602], ["In", 0.6775, 0.7541, 0.8826], ["In", 0.8502, 0.1537, 0.9168], ["O", 0.67, 0.8334, 0.6357], ["Be", 0.0978, 0.8668, 0.8509], ["In", 0.8375, 0.3025, 0.8434], ["O", 0.525, 0.5536, 0.8663], ["O", 0.1524, 0.597, 0.8004], ["O", 0.1818, 0.3499, 0.9598], ["O", 0.3515, 0.4275, 0.8255], ["Be", 0.328, 0.411, 0.6521], ["O", 0.5289, 0.0142, 0.9636], ["In", 0.3586, 0.0342, 0.6601], ["Be", 0.9724, 0.8066, 0.6938], ["In", 0.6346, 0.5479, 0.7665], ["O", 0.2566, 0.1064, 0.7733], ["O", 0.862, 0.3777, 0.7779], ["In", 0.8394, 0.9923, 0.6613], ["In", 0.4415, 0.1528, 0.7437], ["O", 0.9118, 0.571, 0.9177], ["Be", 0.0688, 0.9174, 0.6477], ["O", 0.1406, 0.293, 0.7821], ["O", 0.372, 0.2027, 0.639], ["In", 0.187, 0.6424, 0.8439], ["O", 0.3222, 0.0915, 0.7066], ["Be", 0.6226, 0.4897, 0.9517], ["O", 0.9805, 0.8876, 0.8646], ["Be", 0.8203, 0.9898, 0.7649], ["In", 0.5713, 0.8636, 0.82], ["In", 0.3734, 0.0512, 0.8141], ["O", 0.9988, 0.3685, 0.917], ["O", 0.6785, 0.8361, 0.9599], ["O", 0.9727, 0.1602, 0.6877], ["O", 0.2461, 0.5227, 0.8692], ["In", 0.3414, 0.5736, 0.7088], ["O", 0.106, 0.9357, 0.9146], ["In", 0.1496, 0.6859, 0.6612], ["Be", 0.3748, 0.5458, 0.8487], ["O", 0.7826, 0.6506, 0.9598], ["Be", 0.9524, 0.433, 0.7517], ["O", 0.5706, 0.8978, 0.7784], ["O", 0.1946, 0.7874, 0.9595], ["O", 0.6894, 0.616, 0.7248], ["O", 0.8935, 0.2079, 0.9604], ["Be", 0.567, 0.7818, 0.7568], ["O", 0.5189, 0.6407, 0.7761], ["O", 0.5012, 0.0042, 0.6366], ["O", 0.0688, 0.8378, 0.7244], ["O", 0.6278, 0.3478, 0.96], ["O", 0.1053, 0.9589, 0.6792], ["O", 0.8869, 0.2015, 0.8124], ["O", 0.9691, 0.676, 0.679], ["Be", 0.1969, 0.6483, 0.9532], ["O", 0.3156, 0.6978, 0.6355], ["O", 0.9549, 0.7138, 0.772], ["O", 0.65, 0.5082, 0.9168], ["In", 0.8157, 0.4836, 0.6611], ["O", 0.6146, 0.8836, 0.9023], ["O", 0.1809, 0.6259, 0.9179], ["O", 0.3081, 0.3786, 0.6841], ["O", 0.6491, 0.3401, 0.6349], ["Be", 0.6092, 0.4639, 0.7123], ["Be", 0.2024, 0.9244, 0.7041], ["O", 0.7991, 0.6412, 0.6348], ["O", 0.672, 0.3367, 0.8593], ["O", 0.5746, 0.0595, 0.7311], ["Be", 0.7523, 0.7758, 0.7205], ["In", 0.567, 0.027, 0.8807], ["O", 0.7866, 0.115, 0.7608], ["In", 0.3022, 0.533, 0.7896], ["In", 0.474, 0.1437, 0.9391], ["O", 0.4883, 0.6641, 0.6771], ["Be", 0.5241, 0.3547, 0.6476], ["In", 0.6551, 0.6507, 0.6615], ["O", 0.8275, 0.7862, 0.9141], ["O", 0.1427, 0.525, 0.6887], ["In", 0.8048, 0.1693, 0.7142], ["Be", 0.5534, 0.9217, 0.7159], ["O", 0.1472, 0.2093, 0.7359], ["In", 0.1517, 0.1155, 0.9359], ["O", 0.3014, 0.1177, 0.9638]]}, "definitions": "The barrier for holes is the channel's valence edge less the insulator's, and that for electrons is the insulator's conduction edge less the channel's. By our own rule, the glass's valence edge passes over one filled level for every 20 anions, which in oxides usually puts it 0.2 to 0.7 eV under the highest, and with nitrogen can put it further. Its conduction edge passes over up to as many empty levels that are spread over fewer than ten atoms.", "run_times": ["r²SCAN and HSE06 on the channel's crystal (4 atoms): 11 s on 16 vCPUs (Intel Xeon).", "melt, quench and vibrations of the glass with PET-MAD, 6 runs (126 atoms): 3,233 to 3,414 s each on 4 vCPUs (AMD EPYC).", "r²SCAN relaxation of the glass in the DFT code, 6 runs (126 atoms): 180 to 703 s each on 16 vCPUs (AMD EPYC, Intel Xeon).", "levels of the glass in the DFT code, once with HSE06 and twice with dielectric-dependent PBE0, 6 runs (126 atoms): 231 to 621 s each on 16 vCPUs (AMD EPYC, Intel Xeon).", "melt and quench of the insulator on the channel with PET-MAD, 10 runs (312 atoms): 873 to 2,025 s each on 16 vCPUs (AMD EPYC, Intel Xeon).", "r²SCAN relaxation of the stack in the DFT code, 10 runs (402 atoms): 363 to 911 s each on 16 vCPUs (AMD EPYC, Intel Xeon)."]}